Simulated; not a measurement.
{"formula": "TaSbO5", "space_group": "P2_1/m", "property": "electric field gradients and quadrupole couplings", "method": {"name": "r²SCAN", "program": "dft", "known_error": "In our tests on 74 crystals, 83 quadrupole couplings of various elements lay typically 10% from the measured ones, and within 25% four times in five, though small ones can be far off."}, "notes": ["The gradients are for atoms at rest. Vzz is the tensor's principal value of largest size. A coupling is the size of eQVzz/h, for the isotope's tabulated quadrupole moment Q (Stone, IAEA, INDC(NDS)-0833, 2021). A site's number counts its element's sites in the structure's order.", "Spin–orbit coupling is left out, which can move the gradients at and beside Ta and Sb. In our tests it moved some heavy elements' by next to nothing, and Bi's in Bi₂Se₃ by over half.", "The remaining notes are on the crystal's structure and ground state.", "In a wide-gap oxide of Ti, V, Nb, Ta, Mo or W, the gap in r²SCAN is typically 0 to 15% below the measured edge of absorption, by our tests."], "caution": "Some of these results are doubtful; see the notes after them.", "structure": {"cell": {"a": 7.065, "b": 5.716, "c": 12.05, "beta": 91.36}, "sites": [["Ta", "2e", 0.1449, 0.25, 0.9394], ["Ta", "2e", 0.3424, 0.25, 0.4497], ["Sb", "2e", 0.5418, 0.25, 0.1582], ["Sb", "2e", 0.9781, 0.25, 0.6496], ["O", "2a", 0, 0, 0], ["O", "2d", 0.5, 0, 0.5], ["O", "2e", -0.0191, 0.25, 0.8045], ["O", "2e", 0.2248, 0.25, 0.5992], ["O", "2e", 0.3231, 0.25, 0.0684], ["O", "2e", 0.4595, 0.25, 0.3033], ["O", "4f", 0.1449, 0.0191, 0.3971], ["O", "4f", 0.3148, 0.0158, 0.8634]], "relaxed_in": "r²SCAN", "starting_structure": "a guess, made by putting other elements into another crystal's structure, and relaxing or resizing it with learned potentials"}, "values": {"sites": {"Ta1": {"Vzz_1e21_V_per_m2": -7.31, "asymmetry": 0.78, "isotope": "181Ta", "quadrupole_coupling_size_MHz": 560, "highest_NQR_line_MHz": 112}, "Ta2": {"Vzz_1e21_V_per_m2": 11.4, "asymmetry": 0.92, "isotope": "181Ta", "quadrupole_coupling_size_MHz": 873, "highest_NQR_line_MHz": 170}, "Sb1": {"Vzz_1e21_V_per_m2": 3.99, "asymmetry": 0.07, "Vzz_axis": "at 84° to its shortest bond (to O)", "isotope": "121Sb", "quadrupole_coupling_size_MHz": 52.3, "highest_NQR_line_MHz": 15.7}, "Sb2": {"Vzz_1e21_V_per_m2": 2.37, "asymmetry": 0.01, "Vzz_axis": "towards a neighbouring O", "isotope": "121Sb", "quadrupole_coupling_size_MHz": 31.1, "highest_NQR_line_MHz": 9.32}, "O1": {"Vzz_1e21_V_per_m2": 2.29, "asymmetry": 0.1, "isotope": "17O", "quadrupole_coupling_size_MHz": 1.42, "highest_NQR_line_MHz": 0.424}, "O2": {"Vzz_1e21_V_per_m2": 2.07, "asymmetry": 0.23, "isotope": "17O", "quadrupole_coupling_size_MHz": 1.28, "highest_NQR_line_MHz": 0.38}, "O3": {"Vzz_1e21_V_per_m2": 11.7, "asymmetry": 0.17, "isotope": "17O", "quadrupole_coupling_size_MHz": 7.26, "highest_NQR_line_MHz": 2.17}, "O4": {"Vzz_1e21_V_per_m2": 12.2, "asymmetry": 0.21, "isotope": "17O", "quadrupole_coupling_size_MHz": 7.57, "highest_NQR_line_MHz": 2.25}, "O5": {"Vzz_1e21_V_per_m2": 12.2, "asymmetry": 0.02, "isotope": "17O", "quadrupole_coupling_size_MHz": 7.53, "highest_NQR_line_MHz": 2.26}, "O6": {"Vzz_1e21_V_per_m2": 12.2, "asymmetry": 0.02, "isotope": "17O", "quadrupole_coupling_size_MHz": 7.58, "highest_NQR_line_MHz": 2.27}, "O7": {"Vzz_1e21_V_per_m2": 12.6, "asymmetry": 0.07, "isotope": "17O", "quadrupole_coupling_size_MHz": 7.82, "highest_NQR_line_MHz": 2.34}, "O8": {"Vzz_1e21_V_per_m2": 13.1, "asymmetry": 0.09, "isotope": "17O", "quadrupole_coupling_size_MHz": 8.13, "highest_NQR_line_MHz": 2.44}}}, "ground_state": {"method": "r²SCAN", "program": "dft", "energy_above_hull_meV_per_atom": 155, "magnetic_order": "none"}, "notes_on_the_results": {"notes": ["By Löwdin's projections, Sb1's p orbital along the axis of Vzz holds 0.57 electrons, and the two across it 0.57 each on average; Sb2's p orbital along the axis of Vzz holds 0.57 electrons, and the two across it 0.57 each on average. These counts move charge from anions to cations, so they compare only between sites with like neighbours, and to about 0.03 electron. In our tests an imbalance of under 0.2 electron followed the gradient poorly.", "Where the asymmetry is near 1, Vzz's sign and axis say little.", "The remaining notes are on the crystal's structure and ground state.", "The crystal lies 155 meV per atom above another structure of this formula, one from our own calculations in space group Cc."]}, "run_times": {"this_property": ["r²SCAN single point with electric field gradients (28 atoms, 80 k-points): 12 s on 16 vCPUs (Intel Xeon).", "r²SCAN single point (28 atoms, 80 k-points): 28 s on 16 vCPUs (Intel Xeon).", "Together these used 11 vCPU-minutes."]}}